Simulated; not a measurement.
{"formula": "CuAu4Al", "space_group": "Cmmm", "property": "Bader charges", "method": {"name": "r²SCAN, with Bader's analysis of the density", "program": "our DFT code", "known_error": "In our tests on over 100 crystals, our DFT code's and VASP's mean charges of an element differed by 0.01 e in the median, and by about 0.3 e at most, in perchlorates, where our DFT code's match a calculation with all the electrons."}, "notes": ["Sites are numbered by element in the order of the structure's list, and are given only where an element's atoms differ by 0.05 e or more.", "A Bader charge is not an oxidation state: in a salt it's usually smaller, and in an alloy it also counts how the atoms share the space.", "Our own script averages the atoms' charges, and gives any maximum of the density on a bond between two like atoms of a non-metal or metalloid to those atoms.", "Electrons between the atoms, as in an electride, count as an atom's unless the density has a maximum there.", "The values leave out spin–orbit coupling."], "values": {"mean_charges_e": {"Cu": 0.37, "Au": -0.6, "Al": 2.03}, "charges_of_unlike_sites_e": {"Au1": -0.98, "Au2": -0.92, "Au3": -0.61, "Au4": -0.26, "Au5": -0.58}, "mean_basin_volumes_Å3": {"Cu": 11.8, "Au": 21.3, "Al": 6.0}}, "structure": {"cell": {"a": 4.065, "b": 25.225, "c": 4.01}, "sites": [["Cu", "4i", 0, 0.286, 0], ["Au", "2a", 0, 0, 0], ["Au", "2c", 0.5, 0, 0.5], ["Au", "4i", 0, 0.1324, 0], ["Au", "4j", 0, 0.2135, 0.5], ["Au", "4j", 0, 0.3671, 0.5], ["Al", "4j", 0, 0.0679, 0.5]], "relaxed_in": "r²SCAN", "starting_structure": "a calculated one from the Alexandria database"}, "ground_state": {"method": "r²SCAN", "program": "our DFT code", "energy_above_hull_meV_per_atom": 62, "magnetic_order": "none"}, "run_times": {"this_property": ["Our DFT code, r²SCAN single point with Bader charges (12 atoms, 528 k-points): 16 s on 16 vCPUs (AMD EPYC)."]}}